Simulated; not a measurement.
{"formula": "K2LiMnO4", "space_group": "C2/m", "property": "lattice thermal conductivity", "of": {"temperature_K": 300}, "method": {"name": "the phonons' Boltzmann equation with three-phonon, four-phonon and isotope scattering but none by spins, and wave-like tunnelling between branches, on forces from r²SCAN+U", "program": "The DFT code, phono3py 4.13 and FourPhonon 1.3, with our own scripts for the force constants", "known_error": "In our test of r²SCAN near 300 K on 7 crystals with such strongly damped phonons, it was typically a factor of 1.4 from the measured value, and mostly too low. None of those was a metal or a magnet, or held hydrogen."}, "notes": ["The crystal is taken as perfectly ordered, and any mixing of its elements on one kind of site, as in a solid solution, would usually lower the conductivity, and greatly if their masses differ widely.", "The conductivity is a mean over directions, for the perfect lattice as it is at 0 K, whether or not that survives to this temperature.", "The force constants were fitted to the forces in 86 randomly displaced supercells, with Born charges found by perturbation theory with PBEsol+U, on the crystal as relaxed in that, with a U of 3.9 eV on Mn.", "The forces are those of the ferromagnetic state that was calculated, at 0 K. Heat that the spins carry is left out, and so is their scattering of phonons. That scattering would lower the lattice's part, above all where the spins are disordered. In our test at 300 K, MnF₂, MnO and MnTe, and NiO and Fe₂O₃ with a U, came out at 0.7 to 1.4 times their measured conductivities, but Cr₂O₃ at 3.4 times.", "The strongest bonds set the cubic forces' share, which says little of a loosely held atom.", "The carriers' medians are weighted by the heat that each mode carries, and that of the free path needn't be the product of the other two. These medians follow whichever modes still carry the heat, so more scattering can raise them.", "Branches are counted from the lowest at each wavevector.", "The phonons' mesh has 490 wavevectors, and a listed mode's share of the heat is that of all its equivalent wavevectors together. The modes nearest Γ also stand for the longer waves that the mesh misses, so their shares, and those of the lowest frequencies, depend on the mesh. The four-phonon rates are sampled at random, so the lifetime and share of a mode that is scattered mostly that way can be far off.", "Tunnelling between branches is in the conductivity, and is left out of the shares of the heat and of the medians.", "An element's sites are numbered in the order in which the structure lists them.", "The heat capacity and the diffusivity too are the vibrations' alone.", "Wavevectors q are in the reciprocal axes of the conventional cell.", "The remaining notes are on the crystal's structure and ground state.", "In our tests on oxides, the gap in r²SCAN with a U missed measured ones by 0.5 eV on average, and was about as often too wide as too narrow.", "r²SCAN+U can choose the wrong magnetic order, or give one to a crystal that really has none."], "caution": "Some of these results are doubtful; see the notes after them.", "structure": {"cell": {"a": 8.256, "b": 7.654, "c": 7.449, "beta": 90.48}, "sites": [["K", "4g", 0, 0.217, 0], ["K", "4i", 0.2997, 0, 0.3251], ["Li", "4h", 0, 0.1801, 0.5], ["Mn", "4i", 0.2855, 0, 0.7455], ["O", "4i", 0.0954, 0, 0.6564], ["O", "4i", 0.2768, 0, 0.9716], ["O", "8j", 0.115, 0.3208, 0.3276]], "relaxed_in": "r²SCAN+U (U = 1.7 eV on Mn)", "starting_structure": "a calculated one from the Open Quantum Materials Database"}, "values": {"conductivity_W_per_m_K": 1.4, "conductivity_by_axis_W_per_m_K": {"a": 1.6, "b": 1.3, "c": 1.2}, "isotopically_pure_conductivity_W_per_m_K": 1.4, "conductivity_in_100_nm_grains_W_per_m_K": 1.3, "conductivity_by_axis_within_one_100_nm_grain_W_per_m_K": {"a": 1.5, "b": 1.2, "c": 1.1}, "frequency_below_which_heat_is_carried_in_100_nm_grains_cm-1": {"50%": 63, "90%": 173}, "percent_of_heat_by_the_lowest_three_branches_in_100_nm_grains": 60, "lattice_thermal_diffusivity_mm2_per_s": 0.62, "isochoric_heat_capacity_MJ_per_m3_K": 2.24, "heat_carriers": {"median_free_path_nm": 6.1, "median_speed_km_per_s": 2.4, "median_lifetime_ps": 2.2, "percent_of_heat_capacity_that_carries_half_the_heat": 1.4}, "frequency_below_which_heat_is_carried_cm-1": {"50%": 58, "90%": 165}, "percent_of_heat_by_frequency_cm-1": {"0 to 50": 41, "50 to 100": 36, "100 to 150": 10, "150 to 200": 6, "200 to 250": 0, "250 to 300": 0, "300 to 350": 3, "over 350": 3}, "percent_of_heat_by_branch": {"1": 28, "2": 23, "3": 13, "4": 9, "5": 3, "6": 2, "7 to 48": 23}, "modes_that_carry_the_most_heat": [{"branch": 2, "at": "q = (0, 0, 1/7)", "equivalent_wavevectors": 2, "frequency_cm-1": 20, "speed_km_per_s": 3.1, "lifetime_ps": 31, "percent_of_heat": 3.5}, {"branch": 1, "at": "q = (1/5, 0, 0)", "equivalent_wavevectors": 2, "frequency_cm-1": 27, "speed_km_per_s": 3.3, "lifetime_ps": 18, "percent_of_heat": 3.1}, {"branch": 1, "at": "q = (1/5, 1/7, 0)", "equivalent_wavevectors": 4, "frequency_cm-1": 21, "speed_km_per_s": 2.4, "lifetime_ps": 15, "percent_of_heat": 1.9}, {"branch": 2, "at": "q = (1/5, 1/7, 0)", "equivalent_wavevectors": 4, "frequency_cm-1": 29, "speed_km_per_s": 3.2, "lifetime_ps": 6.8, "percent_of_heat": 1.7}, {"branch": 3, "at": "q = (1/5, 0, 0)", "equivalent_wavevectors": 2, "frequency_cm-1": 35, "speed_km_per_s": 4.2, "lifetime_ps": 5.7, "percent_of_heat": 1.6}, {"branch": 2, "at": "q = (0, 1/7, 1/7)", "equivalent_wavevectors": 4, "frequency_cm-1": 28, "speed_km_per_s": 3.3, "lifetime_ps": 6.8, "percent_of_heat": 1.5}, {"branch": 3, "at": "q = (0, 0, 1/7)", "equivalent_wavevectors": 2, "frequency_cm-1": 34, "speed_km_per_s": 5.1, "lifetime_ps": 4.7, "percent_of_heat": 1.4}, {"branch": 2, "at": "q = (0, 1/7, 0)", "equivalent_wavevectors": 2, "frequency_cm-1": 22, "speed_km_per_s": 3.5, "lifetime_ps": 9.1, "percent_of_heat": 1.2}], "heat_capacity_weighted_anharmonic_linewidth_percent_of_frequency": 4.6, "that_linewidth_without_four_phonon_scattering_percent": 2.7, "cubic_forces_at_classical_thermal_displacements_percent_of_harmonic": 21, "four_phonon_percent_of_heat_carrying_phonons_scattering": 27, "tunnelling_percent_of_conductivity": 26}, "ground_state": {"method": "r²SCAN+U", "program": "dft", "energy_above_hull_meV_per_atom": 11, "magnetic_order": "ferromagnetic", "kind_of_order_is_decided_in_this_method": false}, "notes_on_the_results": {"notes": ["The conductivity would be 38% higher without four-phonon scattering, and 1% lower in the relaxation-time approximation.", "Our own correction for the longest sound waves, which phono3py's mesh samples poorly, gives 9% of the conductivity.", "The grains' walls are taken to scatter every phonon. The conductivity in grains includes 0.37 W/(m K) of tunnelling, which was calculated again with the walls' scattering added to the modes' widths. The values by axis within one grain include tunnelling.", "Tunnelling isn't calculated again for the mean values without four-phonon scattering and with one isotope of each element, but is held at 0.36 W/(m K).", "By the fitted force constants, the lowest optical mode at Γ is 47 cm⁻¹, with 60% of its kinetic energy on K (52% on K2) and 34% on O (23% on O3); and the lowest mode of the waves that double the cell, at q = (1/2, 1/2, 0), is 40 cm⁻¹, with 39% of its kinetic energy on K (27% on K2 and 11% on K1), 35% on O (21% on O3 and 12% on O1) and 24% on Mn. A mode can be low because its atoms are heavy, so these shares needn't show which atom is held most loosely.", "At 300 K its phonons are strongly damped. Heat then also shifts their frequencies, which is left out, and can change the value by a third or more.", "A separate calculation of its harmonic spectrum, by frozen waves, found no imaginary mode at its own wavevectors.", "The remaining notes are on the crystal's structure and ground state.", "The magnetic order is undecided, since the lowest states are too close to rank with confidence.", "The gap depends on the order: in r²SCAN+U and on the same k-points, another state, with opposed spins and no net moment, has a gap that is 0.06 eV wider."]}, "run_times": {"this_property": ["Drawing of randomly displaced supercells: 2 s on 4 vCPUs (Intel Xeon).", "r²SCAN+U single point, 90 runs (spin-polarised): from 9 s (48 atoms, 2×2×2 k-mesh) to 69 s (64 atoms, 2×2×2 k-mesh) on 16 vCPUs, summing to 47 min.", "PBEsol+U single point, 4 runs (16 atoms, spin-polarised): from 7 s (24 k-points, light settings) to 13 s (36 k-points) on 4 vCPUs (Intel Xeon), summing to 41 s.", "PBEsol+U single point (16 atoms, 192 k-points, spin-polarised): 32 s on 16 vCPUs (Intel Xeon).", "PBEsol+U search for the lowest filling of the orbitals, 2 runs (16 atoms, 16 k-points, spin-polarised, light settings): 7 to 10 s each on 4 vCPUs (Intel Xeon).", "PBEsol+U relaxation (16 atoms, 36 k-points, spin-polarised, 5 steps): 8 s on 16 vCPUs (Intel Xeon).", "PBEsol+U single point with band energies, 2 runs (16 atoms, 192 k-points, spin-polarised): 17 s (bands at 43 k-points) and 24 s (bands at 89 k-points) on 16 vCPUs (Intel Xeon).", "PBEsol+U DFPT permittivity and Born charges with their ground state (16 atoms, 64 k-points, further k-points of its own for the field's response, spin-polarised): 41 s on 16 vCPUs (Intel Xeon).", "phono3py and FourPhonon, phonon Boltzmann transport with three-phonon scattering and randomly sampled four-phonon processes, after a fit of force constants to given forces (16 atoms, 490 three-phonon q-points): 6.3 min on 16 vCPUs (AMD EPYC).", "Together these used 15 vCPU-hours."]}}